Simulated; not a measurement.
{"formula": "Cr5B3", "space_group": "I4/mcm", "property": "relaxed structure and ground state", "method": {"name": "revPBE+D3", "program": "dft", "in_general": "The crystal is relaxed with density functional theory in a plane-wave PAW code, using revPBE+D3, with spin. That is revPBE, a GGA functional, with the D3(BJ) correction for dispersion forces. DFT starts from a learned potential's guess (PET-MAD or PET-OMat) where that lies near the starting structure, and from the starting structure too where the guess goes far. A few collinear magnetic orders are tried wherever a moment survives, and the relaxation keeps the starting symmetry unless such an order lowers it. All this is at 0 K, for perfectly ordered crystals, without zero-point energy, spin–orbit coupling or a Hubbard U."}, "values": {"volume_Å3_per_atom": 8.84, "density_g_per_cm3": 6.87, "formation_energy_eV_per_atom": -0.483, "band_gap_eV": 0.0, "magnetic_order": "none"}, "structure": {"cell": {"a": 5.368, "c": 9.819}, "sites": [["Cr", "4c", 0, 0, 0], ["Cr", "16l", 0.1705, 0.6705, 0.1467], ["B", "4a", 0, 0, 0.25], ["B", "8h", 0.3815, 0.8815, 0]], "relaxed_in": "revPBE+D3", "starting_structure": "a calculated one from the Materials Project", "before_relaxation": {"space_group": "I4/mcm", "cell": {"a": 5.41, "c": 9.864}, "sites": [["Cr", "4c", 0, 0, 0], ["Cr", "16l", 0.1711, 0.6711, 0.146], ["B", "4a", 0, 0, 0.25], ["B", "8h", 0.3819, 0.8819, 0]]}}, "notes_on_the_results": {"notes": ["Relaxed Cr₅B₃: space group I4/mcm, 16 atoms in the primitive cell, 8.84 Å³ per atom, 6.87 g/cm³", "Neighbours: Cr1 has 6 B (4 at 2.14 and 2 at 2.45 Å) and 8 Cr at 2.46 Å [CrB₆ octahedron, uneven bonds]. Cr2 has 5 B (2 at 2.14, 1 at 2.15 and 2 at 2.23 Å) and 11 Cr at 2.36 to 2.88 Å. B1 has 10 Cr (8 at 2.23 and 2 at 2.45 Å). B2 has 1 B at 1.80 Å and 8 Cr (6 at 2.14 and 2 at 2.15 Å).", "Formation energy: −0.483 eV per atom, from antiferromagnetic bcc Cr (space group Im-3m) and α-rhombohedral B (space group R-3m).", "Magnetism: no moments. No lower state came from starting with parallel or opposed spins.", "Band gap (revPBE+D3): none, so it is a metal. The density of states at the Fermi level, averaged over about 0.1 eV, is 0.74 per eV per atom."]}, "run_times": {"this_calculation": ["The learned potential PET-OMat, first guess at the structure, which DFT may not use (16 atoms): 9 s on 4 vCPUs (AMD EPYC).", "revPBE+D3 single point, 16 runs: from 4 s (16 atoms, 245 k-points, light settings) to 17 s (16 atoms, 200 k-points, spin-polarised, light settings) on 4 vCPUs (AMD EPYC), summing to 2.8 min.", "revPBE+D3 single point, 4 runs (16 atoms, spin-polarised, light settings): from 6 s to 14 s (both of those: 245 k-points) on 16 vCPUs, summing to 41 s.", "revPBE+D3 relaxation (16 atoms, 245 k-points, 6 steps): 9 s on 4 vCPUs (AMD EPYC).", "revPBE+D3 single point with band energies (16 atoms, 392 k-points, bands at 153 k-points): 6 s on 16 vCPUs (AMD EPYC).", "s-dftd3, D3 dispersion energies at several volumes (16 atoms): 1 s on 4 vCPUs (AMD EPYC).", "Together these used 25 vCPU-minutes."]}}